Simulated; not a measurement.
{"formula": "PbCoTc2O8", "space_group": "C2/m", "property": "magnetic ground state among collinear orders", "method": {"name": "r²SCAN+U (U = 2.3 eV on Co)", "program": "dft", "known_error": "On oxides and halides with a U in our tests, it told rightly whether a magnet has a net moment or is an antiferromagnet in 158 of 184, missed measured ordered moments by 0.3 μB on average, and gave an order to 10 of 11 that really have none. Its competing phases and elements may have used any of our builds. Put on one zero, their energies agreed within 0.13 meV per atom in nine of ten, but about one magnetic run in fifty ended in another state."}, "notes": ["The moments are spins alone, and a site's is that within a sphere whose radius is about 0.4 of its atom's shortest bond. That holds only a third to three quarters of a 4d or 5d ion's spin.", "A label such as O2 counts that element's sites, in the structure's order.", "The values with spin–orbit coupling rest on a further run, with no atom moved and the spins started along c. All the others leave it out."], "caution": "Some of these results are doubtful; see the notes after them.", "values": {"magnetic_order": "ferrimagnetic", "kind_of_order_is_decided_in_this_method": false, "net_moment_μB_per_formula_unit": 1.0, "magnetisation_T": 0.062, "site_moments_μB": {"Co": 2.49, "Tc": -0.39, "O2": -0.06}, "spin_polarisation_at_fermi_level_percent": -100, "whole_band_gap_of_the_insulating_spin_eV": 2.69, "with_spin_orbit": {"sizes_of_spin_moments_μB": {"Co": 2.49, "Tc": 0.39}, "net_spin_moment_μB_per_formula_unit": 1.02}, "without_it_on_the_same_k_points": {"sizes_of_spin_moments_μB": {"Co": 2.49, "Tc": 0.39}, "net_spin_moment_μB_per_formula_unit": 1.0}, "list_of_orders": [{"order": "parallel spins on Co with Tc opposed", "energy_meV_per_magnetic_atom": 0}, {"order": "spins opposed in none of the Co–Co pairs at 5.30 Å and all at 7.30 Å", "energy_meV_per_magnetic_atom": 9.2}, {"order": "spins opposed in half of the Co–Co pairs at 5.30 Å and all at 7.30 Å", "energy_meV_per_magnetic_atom": 59}, {"order": "spins opposed in half of the Co–Co pairs at 5.30 Å and none at 7.30 Å", "energy_meV_per_magnetic_atom": 59}, {"order": "spins opposed in all of the Co–Co pairs at 5.30 Å and none at 7.30 Å", "energy_meV_per_magnetic_atom": 95}]}, "structure": {"cell": {"a": 8.888, "b": 5.786, "c": 7.301, "beta": 91.57}, "sites": [["Pb", "2a", 0, 0, 0], ["Co", "2c", 0, 0, 0.5], ["Tc", "4i", 0.3618, 0, 0.7202], ["O", "4i", 0.22, 0, 0.5506], ["O", "4i", 0.2769, 0, 0.9337], ["O", "8j", 0.0237, 0.2468, 0.2895]], "relaxed_in": "r²SCAN+U (U = 2.3 eV on Co)", "starting_structure": "a calculated one from the Alexandria database"}, "ground_state": {"method": "r²SCAN+U", "program": "dft", "energy_above_hull_meV_per_atom": 103}, "notes_on_the_results": {"notes": ["By their coarse meshes of k-points, the list's energies can be several meV off.", "The polarisation is averaged over about 0.1 eV, and is negative since it favours the minority spin.", "The magnetic order is undecided, since the lowest states are too close to rank with confidence. One of them has opposed spins and no net moment, and the values are for another. The pairs that O bridges at over 140° are Co–O–Tc at 3.56 Å (146°), all opposed.", "This is the lowest state found from 15 collinear starts. The list's distances and energies, per Co, are from rougher runs with fewer k-points, on the structure relaxed from parallel spins. With the two compared states relaxed and with the full k-points, the best other state whose large spins aren't parallel lies 3.5 meV per Co higher. The list leaves out further states, from +103 up.", "The electrons with a U may settle in several states, and this is the lowest that a search found in this cell.", "It is a half-metal, with its gap in the majority spin.", "The crystal comes out as a metal with its U, which suits insulators: a U favours moments, and an order of charges or orbitals that would open a gap can be missed."]}}